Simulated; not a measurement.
{"formula": "CdGeAs2", "space_group": "I-42d", "property": "the elastic constants, and the bulk, shear and Young's moduli, in HSE06", "method": {"name": "small strains in HSE06, starting from the crystal as relaxed in HSE06", "program": "dft", "run_in": "HSE06", "as_run": ["The DFT code strained the relaxed crystal in HSE06. Its stresses are corrected for a coarse k-mesh by runs of r²SCAN. r²SCAN has next to no gap there, so that correction is rough."], "in_general": "The crystal is relaxed in HSE06, with D3 dispersion if its ground state is in HSE06+D3 or has layers, chains or molecules, and strained slightly along each independent direction, in its magnetic order. Each cell's atoms are relaxed on a coarse k-mesh, and r²SCAN's change of stress on a fine one corrects for that, except in magnetic, correlated or nearly gapless insulators. The moduli are Hill's means at 0 K. The DFT code relaxes the crystal and each strained cell's atoms, and gives the stresses. Our own scripts combine them and fit the constants."}, "caution": "Some of these results are doubtful; see the notes after them.", "structure": {"cell": {"a": 5.984, "c": 11.311}, "sites": [["Cd", "4a", 0, 0, 0], ["Ge", "4b", 0, 0, 0.5], ["As", "8d", 0.2792, 0.25, 0.125]], "relaxed_in": "HSE06", "starting_structure": "a calculated one from the Materials Project"}, "values": {"bulk_modulus_in_HSE06_in_GPa": 62, "shear_modulus_in_HSE06_in_GPa": 32, "Young's_modulus_in_HSE06_in_GPa": 83}, "notes_on_the_results": {"notes": ["The DFT code strained the relaxed crystal in HSE06. Its stresses are corrected for a coarse k-mesh by runs of r²SCAN. r²SCAN has next to no gap there, so that correction is rough.", "Elastic constants in GPa (atoms relaxed under strains of about 2%, x along a and y in the plane of a and b): C₁₁ = 94.0, C₁₂ = 45.5, C₁₃ = 48.1, C₃₃ = 83.7, C₄₄ = 43.5, C₆₆ = 40.9.", "A polycrystal, by Hill's mean: bulk modulus 61.6 GPa, shear modulus 32.4 GPa, Young's modulus 82.6 GPa, Poisson's ratio 0.28.", "With 125 k-points on the coarse mesh in place of 75, the bulk and shear moduli are 61.7 and 32.3 GPa, and single strains' stiffnesses move by up to 1%.", "Held at the hybrid's lattice and not its own, and with its atoms relaxed, r²SCAN gives a bulk modulus of 60.7 GPa and a shear modulus of 30.9 GPa."], "on_the_method": {"caveats": ["With 125 k-points on the coarse mesh in place of 75, the bulk and shear moduli are 61.7 and 32.3 GPa, and single strains' stiffnesses move by up to 1%."]}}, "run_times": {"this_calculation": ["r²SCAN relaxation in a fixed cell for the elastic constants, 5 runs (8 atoms, 12×12×12 k-mesh): from 39 s (3 steps) to 5.8 min (5 steps) on 16 vCPUs, summing to 13 min.", "HSE06 relaxation in a fixed cell for the elastic constants, 4 runs (8 atoms, 75 k-points): from 2.7 min (3 steps) to 6.0 min (2 steps) on 16 vCPUs, summing to 15 min.", "r²SCAN single point for the elastic constants, 8 runs (8 atoms): from 9 s (75 k-points) to 25 s (5×5×5 k-mesh) on 4 vCPUs, summing to 2.4 min.", "r²SCAN single point for the elastic constants, 4 runs (8 atoms, 12×12×12 k-mesh): 23 to 40 s each on 16 vCPUs (AMD EPYC), summing to 2.1 min.", "HSE06 single point for the elastic constants, 4 runs (8 atoms, 5×5×5 k-mesh): 98 s to 3.5 min each on 16 vCPUs, summing to 10 min.", "Together these used 11 vCPU-hours."]}}